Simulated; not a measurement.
{"formula": "YThAl6", "space_group": "P-6m2", "property": "orbital make-up of the electronic states", "method": {"name": "r²SCAN, with Löwdin's projections of the states", "program": "our DFT code", "known_error": "In our tests on 61 crystals, our DFT code and VASP agreed within 0.05 eV on a centre and 1 point on a share nine times in ten, but another choice of orbitals often changes a share by 10 to 60% of itself, and typically moves a centre by 0.1 eV, or by 0.3 for an early metal's d and 0.7 for a metal's p."}, "notes": ["Our DFT code projects the states on free atoms' orbitals, made orthogonal by Löwdin's method, and our own script averages over energy, so counts and shares are approximate.", "A shell's centre is the mean energy of the middle 80% of its filled states, over all its element's atoms, and its marks are the means around their 10% and 90% points. Its count includes its share of the bonds, so a formally empty shell has one too.", "Energies are from the Fermi level, and states are counted down to −12 eV, or −17 for Y 4d, Th 6d and Al 3p. A shell may have gaps between its marks, so its centre is a mean and needn't be a level. Weight in a distant band can pull a mark far out, and the centre too.", "Densities of states are of both spins, and are converged to about 5%, except beside narrow peaks and in dips. Those at the Fermi level are averaged over about 0.1 eV, so beside a steep edge they take in its tail.", "The rest of the states lies in shells that aren't named, such as most elements' outer s, or in no orbital, as between the atoms. Most metals' empty p shells aren't projected on, so their neighbours' counts and shares take in part of that weight.", "The d shells of Y and Th are wide enough to take in part of the neighbours' states, so their weight in the filled states and at the Fermi level can be too high.", "The f shell of Th is empty in the free atom, so its count is mixed in from other states, and its weight in the filled states and at the Fermi level depends much on the projection.", "These states are calculated without spin–orbit coupling, which would split Th 5f and Th 6d."], "structure": {"cell": {"a": 6.43, "c": 4.589}, "sites": [["Y", "1a", 0, 0, 0], ["Th", "1d", "1/3", "2/3", 0.5], ["Al", "3j", 0.5268, 0.4732, 0], ["Al", "3k", 0.8095, 0.1905, 0.5]], "relaxed_in": "r²SCAN", "starting_structure": "a calculated one from the Alexandria database"}, "values": {"filled_shells": {"Y 4d": {"electrons_per_atom": 2.3, "centre_eV": -2.13, "lower_mark_eV": -5.1, "upper_mark_eV": -0.6}, "Th 6d": {"electrons_per_atom": 3.3, "centre_eV": -2.49, "lower_mark_eV": -5.4, "upper_mark_eV": -0.7}, "Th 5f": {"electrons_per_atom": 0.4, "centre_eV": -1.4, "lower_mark_eV": -3.9, "upper_mark_eV": -0.3}, "Al 3p": {"electrons_per_atom": 2.0, "centre_eV": -3.25, "lower_mark_eV": -7.4, "upper_mark_eV": -0.9}}, "states_at_the_fermi_level_per_eV_per_atom": 0.17, "mean_states_per_eV_per_atom_in_ranges_from_the_fermi_level": {"−1.5 to 0 eV": 0.43, "−0.3 to 0 eV": 0.2, "0 to 0.3 eV": 0.19, "0 to 1.5 eV": 0.57}, "shares_at_the_fermi_level_percent": {"Al 3p": 43, "Y 4d": 16, "Th 6d": 15, "Th 5f": 11, "the rest": 14}, "states_at_the_fermi_level_per_eV_per_atom_of_its_element": {"Y 4d": 0.22, "Th 6d": 0.21, "Th 5f": 0.16, "Al 3p": 0.099}}, "ground_state": {"method": "r²SCAN", "program": "our DFT code", "energy_above_hull_meV_per_atom": 0, "magnetic_order": "none"}, "notes_on_the_results": {"notes": ["Within 1.5 eV of the Fermi level the density of states, per eV and atom and averaged over about 0.1 eV, is highest (0.81) at +1.45 eV. Within 1.5 eV of the Fermi level it is lowest (0.16) at +0.05 eV."]}, "run_times": {"this_property": ["Our DFT code, r²SCAN single point with density of states (8 atoms, 392 k-points, 2,016-point k-mesh for the density of states): 70 s on 4 vCPUs (Intel Xeon)."]}}